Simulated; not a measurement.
{"formula": "SrAu2Sn2", "space_group": "P4/nmm", "property": "electron–phonon coupling and superconductivity", "method": {"name": "An attempt at harmonic phonons and their coupling to the electrons by linear response in PBEsol, with spin–orbit coupling", "program": "dft", "known_error": "In our tests on 11 heavy superconductors it gave 0.4 to 3.4 times the measured transition temperatures, and typically 0.8 times."}, "notes": ["The second relaxation has no spin–orbit coupling.", "It's in PBEsol since we don't run r²SCAN's linear response with spin–orbit coupling."], "values": {"electron_phonon_coupling_lambda": null, "superconducting_temperature_K": null}, "structure": {"origin_choice": 2, "cell": {"a": 4.723, "c": 11.295}, "sites": [["Sr", "2c", 0.25, 0.25, 0.2379], ["Au", "2a", 0.75, 0.25, 0], ["Au", "2c", 0.25, 0.25, 0.6355], ["Sn", "2b", 0.75, 0.25, 0.5], ["Sn", "2c", 0.25, 0.25, 0.8729]], "relaxed_in": "r²SCAN", "starting_structure": "a calculated one from the Materials Project"}, "ground_state": {"method": "r²SCAN", "program": "dft", "energy_above_hull_meV_per_atom": 0, "magnetic_order": "none"}, "notes_on_the_results": {"notes": ["No value is given. In PBEsol it has an imaginary harmonic phonon, of 3.3i meV at Γ. The crystal may distort, or be held by its atoms' own motion, or the functional may be wrong. A mode this small can also come from too few k-points. Over the two modes of that frequency, Au has 50% of the atoms' mean square displacement and Sn 44%. That displacement is 100% in the plane of a and b. Of the mean square motion between Au and its nearest neighbours (Sn), nearly all is across the bonds. For the linear response, the crystal was first relaxed again in PBEsol, where its volume is 2.3% smaller."]}, "run_times": {"this_property": ["PBEsol single point, 2 runs (10 atoms): 6 s (32 k-points) and 17 s (384 k-points) on 4 vCPUs (AMD EPYC).", "PBEsol relaxation (10 atoms, 144 k-points, 5 steps): 15 s on 4 vCPUs (AMD EPYC).", "PBEsol+SOC DFPT electron–phonon coupling with its ground state, Boltzmann resistivity and Eliashberg equations, stopped early after an imaginary phonon (10 atoms, 243 k-points, 9-point q-mesh): 13 min on 60 vCPUs (Intel Xeon).", "Together these used 13 vCPU-hours."]}}